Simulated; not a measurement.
{"formula": "Ti3FePt12", "space_group": "P4/mmm", "property": "relaxed structure and formation energy", "method": {"name": "r²SCAN", "program": "our DFT code", "known_error": "On magnetic metals in our tests, it missed measured formation enthalpies by 0.08 eV per atom and volumes by 2% on average. Its competing phases and elements may have used any of our builds. Put on one zero, their energies agreed within 0.13 meV per atom in nine of ten, but about one magnetic run in fifty ended in another state."}, "notes": ["A learned potential took the relaxation's first steps, and DFT finished it. No distortion of lower symmetry was looked for, except any that an order of spins or orbitals brings, so the crystal may be unstable against one.", "The values with spin–orbit coupling rest on a further run, with no atom moved and the spins started along c. All the others leave it out. In our tests on six compounds, our DFT code and VASP differed by 0.01 eV per atom on average in the coupling's effect on the formation energy.", "The hull is built from a list of measured and predicted phases of these elements, in the same method. Most of those were relaxed by a learned potential and then loosely by DFT, which in a few left the potential's cell as it was.", "In our tests the cohesive energies of 22 transition metals missed by 0.4 eV per atom on average, and a compound carries its elements' errors in proportion.", "The states at the Fermi level are averaged over about 0.1 eV.", "A label such as Ti1 counts that element's sites, in the structure's order.", "The formation energy is relative to ω-Ti (lower in r²SCAN than its usual form), ferromagnetic bcc Fe and fcc Pt.", "Our list of phases has no other structure of this formula, so none was compared.", "r²SCAN puts the magnetic metals Cr, Fe and Co too low in energy beside many of their compounds, so one that has been made can seem unstable, most of all where that element is among its competing phases. In our tests, the formation energies of CoSb, Co₂P, Zr₂Co, HfCo₂, FeGe, FeSi and Cr₃Si lay about 0.1 to 0.2 eV per atom above measured ones, but those of Pt's alloys with Cr or Fe (CrPt₃, FePt, FePt₃ and Fe₃Pt) lay about as far below.", "r²SCAN can give a metal moments that are too large, or that the real one lacks, and can choose the wrong order."], "values": {"formation_energy_eV_per_atom": -0.779, "energy_above_hull_meV_per_atom": 0, "cohesive_energy_eV_per_atom": 6.21, "band_gap_eV": 0.0, "states_at_fermi_level_per_eV_per_atom": 0.34, "unenhanced_sommerfeld_coefficient_mJ_per_K2_per_mol_of_atoms": 0.8, "density_g_per_cm3": 17.62, "volume_Å3_per_atom": 14.96, "magnetic_order": "antiferromagnetic", "kind_of_order_is_decided_in_this_method": true, "net_moment_μB_per_formula_unit": 0.0, "formation_energy_with_spin_orbit_eV_per_atom": -0.759, "band_gap_with_spin_orbit_eV": 0.0, "states_at_fermi_level_with_spin_orbit_per_eV_per_atom": 0.33, "dimensions_of_bonding": 3, "is_polar": false, "nearest_neighbours_Å": {"Ti–Pt": 2.71, "Pt–Pt": 2.76, "Fe–Pt": 2.77}, "neighbours": {"Ti1 and Ti2": "12 Pt at 2.71 to 2.82 Å [cuboctahedron]", "Fe": "12 Pt (4 at 2.77 and 8 at 2.78 Å) [cuboctahedron]", "Pt1, Pt3 and Pt4": "8 Pt at 2.76 to 2.77 Å and 4 Ti at 2.76 to 2.82 Å [cuboctahedron]", "Pt2": "4 Fe at 2.77 Å and 8 Pt at 2.78 Å [cuboctahedron]", "Pt5": "2 Ti at 2.71 Å, 8 Pt (2 at 2.76, 4 at 2.77 and 2 at 2.78 Å) and 2 Fe at 2.78 Å [cuboctahedron]"}, "shortest_distances_of_other_pairs_Å": {"Ti–Fe": 3.85, "Ti–Ti": 3.91, "Fe–Fe": 3.91}, "lowest_mixture_of_other_formulas": [{"formula": "Ti2FePt9", "space_group": "P4/mmm", "share_of_atoms": 0.75, "formation_energy_eV_per_atom": -0.731, "structure_is_from": "Alexandria"}, {"formula": "TiPt3", "space_group": "P6_3/mmc", "share_of_atoms": 0.25, "formation_energy_eV_per_atom": -0.919, "structure_is_from": "the Materials Project"}], "energy_above_that_mixture_meV_per_atom": -2}, "structure": {"cell": {"a": 3.911, "c": 15.653}, "sites": [["Ti", "1a", 0, 0, 0], ["Ti", "2g", 0, 0, 0.2543], ["Fe", "1b", 0, 0, 0.5], ["Pt", "1c", 0.5, 0.5, 0], ["Pt", "1d", 0.5, 0.5, 0.5], ["Pt", "2h", 0.5, 0.5, 0.2496], ["Pt", "4i", 0, 0.5, 0.1248], ["Pt", "4i", 0, 0.5, 0.3742]], "relaxed_in": "r²SCAN", "before_relaxation": {"source": "a calculated one from the Alexandria database", "space_group": "P4/mmm", "cell": {"a": 3.939, "c": 15.777}, "sites": [["Ti", "1a", 0, 0, 0], ["Ti", "2g", 0, 0, 0.2545], ["Fe", "1b", 0, 0, 0.5], ["Pt", "1c", 0.5, 0.5, 0], ["Pt", "1d", 0.5, 0.5, 0.5], ["Pt", "2h", 0.5, 0.5, 0.2498], ["Pt", "4i", 0, 0.5, 0.1249], ["Pt", "4i", 0, 0.5, 0.3746]]}}, "notes_on_the_results": {"notes": ["The relaxed crystal is itself among the listed phases, one from Alexandria."]}, "run_times": {"relaxation_and_ground_state": ["The learned potential PET-OMat, first guess at the structure, which DFT may not use (16 atoms): 8 s on 4 vCPUs (AMD EPYC).", "Our DFT code, r²SCAN single point, 5 runs (16 atoms): from 11 s (32 k-points, spin-polarised) to 36 s (200 k-points, spin-polarised, light settings) on 4 vCPUs (AMD EPYC), summing to 1.7 min.", "Our DFT code, r²SCAN single point, 8 runs (spin-polarised): from 7 s (16 atoms, 256 k-points, light settings) to 1.8 min (32 atoms, 320 k-points) on 16 vCPUs, summing to 4.7 min.", "Our DFT code, r²SCAN relaxation, 3 runs (spin-polarised, 4 steps): from 11 s (16 atoms, 196 k-points) to 3.2 min (32 atoms, 320 k-points) on 16 vCPUs, summing to 4.6 min.", "Our DFT code, r²SCAN single point with band energies (32 atoms, 320 k-points, bands at 118 k-points, spin-polarised): 2.4 min on 16 vCPUs (AMD EPYC).", "Our DFT code, r²SCAN single point with density of states (32 atoms, 50 k-points, 400-point k-mesh for the density of states, spin-polarised): 52 s on 16 vCPUs (AMD EPYC).", "Our DFT code, r²SCAN+SOC single point with density of states (32 atoms, 50 k-points, 400-point k-mesh for the density of states): 5.6 min on 16 vCPUs (Intel Xeon).", "Together these used 5.0 vCPU-hours."]}}